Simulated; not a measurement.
{"property": "binding of a point defect to a dislocation", "host": "Si", "host_structure": "diamond-cubic", "dislocation": "90° Shockley partial", "burgers_vector": "1/6⟨112⟩, 2.22 Å long", "line": "⟨110⟩", "glide_plane": "{111}", "form": "glide set, with the double-period reconstruction", "defect": "B in place of Si", "series": ["Substitutes for Si, and its vacancy, at the 90° Shockley partial (double period) in Si, by defect", "B in place of Si at the dislocations of Si, by dislocation", "Substitutional B at the 90° Shockley partial (double period) in diamond-cubic elements, by host"], "definition": "The defect's energy in the perfect crystal less that at its best place found at the core, each over the same cell without it, so that a positive value means attraction. The defect is defined by the atoms added and removed, and may take any shape. The main value has the Fermi level at the middle of each method's own gap, and on each side the charge that HSE06 makes stable there, among those found. The cores' own bands keep their filling.", "cell": "A periodic cell of 576 atoms, 15.4 Å long along the line, has two straight dislocations of opposite sign, joined by a ribbon of intrinsic stacking fault. Each lies 19 Å from the nearest other, and the cell was strained to cancel its mean stress, except along the line. One dislocation takes the defect.", "method": "Plane-wave PAW DFT in our DFT code, at 0 K, with no vibrations or spin–orbit coupling. Every run has a cutoff of 330 eV (the middle of its fade, and below the program's default for many elements) and Gaussian smearing of 0.01 eV. r²SCAN relaxed the structures, at its own lattice. The values in HSE06 and a dielectric-dependent r²SCAN hybrid (8.5% exact exchange, which is 1/ε∞ in r²SCAN) are single points on those. Each supercell's energy follows our DFT code's search for lower electronic states, magnetic ones included. The reference is a perfect supercell of 576 atoms with the same length along the line. Forces are under 0.02 eV/Å, at the k-point (¼, ¼, ¼). Charged cells have Kumagai and Oba's correction, with r²SCAN's static permittivity (a mean of 11.7), and the two cells are aligned by the potential at the atoms farthest from the cores. A charge counts only where our own test finds its carriers bound to the defect, and not spread through the cell or along a core. A carrier that only a hybrid's own relaxation would trap is missed.", "search": "At the core the learned potential PET-MAD made 79 relaxations, from unlike sites and from random leaps. At each charge of the main search another learned potential relaxed 59 starts. DFT relaxed 11 structures: the lowest of those and some sites picked for their strain or bonding, and at other charges its own lowest and some with a bond opened. The perfect crystal was searched likewise, with 3 in DFT.", "known_errors": "This kind of calculation missed its small check against measurements. In Si, r²SCAN binds neutral O 44% and neutral B 90% more strongly than measured, and neutral Au 53% more weakly, though measurements average over sites. A weaker check of sites, mostly against images of nitride alloys, passed with 9 of 10: in eight cases in GaN, AlN and diamond (four from one experiment) r²SCAN puts the solute on the observed side of the core, as its size alone would, and in GaN it picks the dislocation that gathers more Al, but not the one that gathers more Mg. Binding energies in other hosts, and the charge levels, are unchecked. In 15 repeats, a cell with 1.8 times the atoms changed r²SCAN's binding by 0.025 eV (3%) on average, and by up to 0.08 eV (20%) for a charged dopant in GaAs. In 5, a longer line changed it by 0.016 eV (1%) on average. In 29 random cases, two searches from different seeds, one twice as wide and neither with exchanges of atoms, gave main values within 0.05 eV in 25. For a vacancy and an interstitial in SiC they differed by 0.6 and 0.7 eV (19 and 66%). In 6 cases the energy at some charge differed by over 0.1 eV, so the other charges and the levels are less sure. On 67 bindings in 14 semiconductors, r²SCAN in VASP differed by 0.024 eV (2%) on average, and at most by 0.18 eV (43%), for Cu in InP. That leaves out five in which VASP ended in another spin state, and those in which it gave no value. In 58 tests of r²SCAN, PBEsol and RPBE on small cells, these settings gave forces within 0.5% of those at 600 eV with the default cores.", "charge": {"at_the_core": -1, "in_the_perfect_crystal": -1}, "binding_energy_eV": {"r²SCAN": 0.4, "HSE06": 0.4, "dielectric-dependent r²SCAN hybrid": 0.41}, "agreement": "All find attraction. They span 0.01 eV, or 2% of their mean size.", "by_charge": {"+1": {"r²SCAN at the core": "leaves holes in a band", "r²SCAN in the perfect crystal": "leaves holes in a band"}, "0": {"r²SCAN at the core": "leaves holes in a band", "r²SCAN in the perfect crystal": "leaves holes in a band"}, "−1": {"r²SCAN at the core": "4 Si at 2.02–2.06 Å, 0.0 μB", "r²SCAN in the perfect crystal": "4 Si at 2.08 Å, 0.0 μB", "binding_eV": {"r²SCAN": 0.4, "HSE06": 0.4}}}, "charge_levels": {"about": "Transitions between the charges that count, in eV above the perfect crystal's valence edge, so with no shallow, hydrogen-like ones. HSE06 has only the charges that r²SCAN makes stable in or near its gap, at the core or in the crystal. The core's are given only within the window in which the clean core stays neutral, as judged by the clean array's bands and by opening a bond to trap two carriers.", "r²SCAN": {"crystal's_gap": 0.77, "in_the_perfect_crystal": "none found", "window": [0.07, 0.59], "at_the_core": "none found", "binding_eV_with_the_Fermi_level_at_the_window's_ends": [0.4, 0.4]}, "HSE06": {"crystal's_gap": 1.15, "in_the_perfect_crystal": "none found", "window": [0.09, 0.97], "at_the_core": "none found", "binding_eV_with_the_Fermi_level_at_the_window's_ends": [0.4, 0.4]}}, "by_place": {"about": "r²SCAN's binding at each unlike place that it relaxed, with the charge −1 there and in the perfect crystal.", "columns": ["x from the core's middle (Å)", "y", "the clean site's volume (% over the crystal's)", "nearest atoms", "binding (eV)"], "rows": [[-2.2, -3.6, -5.9, "4 Si at 2.02–2.06 Å", 0.4], [1.1, -3.6, -5.3, "4 Si at 2.02–2.06 Å", 0.36], [-3.2, -2.8, -3.9, "4 Si at 2.04–2.07 Å", 0.29], [-11.0, -8.9, 0.1, "4 Si at 2.08 Å", 0.0, "between the dislocations"], [0.7, -0.5, 0.0, "4 Si at 2.05–2.15 Å", -0.17], [0.2, 2.8, 6.6, "4 Si at 2.09–2.16 Å", -0.34]]}, "structures_in_r²SCAN": {"about": "Of the main states. Atoms are given in Å from the guest, with z along the line, and at the core y normal to {111}. The crystal's nearest neighbours are 2.36 Å apart. A Löwdin charge depends on its basis, and suits only a comparison of the two places.", "clean_core": {"period_ang": 7.7, "in_7.70_ang_of_line": {"rings_of_3_4_5_or_7_atoms": {"5": 4, "7": 8}, "atoms_without_their_four_usual_neighbours": {}}, "shortest_and_longest_bonds_ang": {"Si–Si": [2.31, 2.46]}, "least_and_greatest_bond_angle_deg": [94, 134]}, "at_the_core": {"ang_from_the_core's_middle": 4.2, "side": "the extra half-plane's (compressed)", "clean_site's_Voronoi_volume_percent_over_the_crystal's": -5.9, "clean_site's_neighbours": {"Si": 4}, "electron's_potential_energy_at_the_clean_site_over_the_far_atoms'_eV": 0.29, "nearest_atoms": "4 Si at 2.02–2.06 Å", "ang_off_its_site": 0.01, "host_atoms_that_moved_over_0.3_bonds": 0, "Lowdin_charge_e": -0.81, "moment_added_to_the_cell_muB": 0.0, "charge_correction_eV": 0.06, "atoms": ["B 0.00 0.00 0.00", "Si 1.88 0.74 0.15", "Si -0.01 -2.03 -0.01", "Si -0.91 0.73 1.68", "Si -0.85 0.82 -1.69", "Si 1.57 3.05 0.65", "Si -0.64 3.05 1.64", "Si 3.19 0.04 -1.74", "Si -3.11 0.17 -1.91", "Si 1.04 -2.96 1.88", "Si -2.17 -2.96 -0.02", "Si -3.16 0.12 1.88", "Si 1.04 -2.99 -1.88", "Si 3.19 0.05 1.97", "Si 0.04 0.14 -3.76", "Si 0.04 0.15 3.78", "Si -0.69 3.20 -1.95"]}, "in_the_perfect_crystal": {"nearest_atoms": "4 Si at 2.08 Å", "ang_off_its_site": 0.0, "host_atoms_that_moved_over_0.3_bonds": 0, "Lowdin_charge_e": -0.76, "moment_added_to_the_cell_muB": 0.0, "charge_correction_eV": 0.06, "atoms": ["B 0.00 0.00 0.00", "Si -1.96 -0.69 0.00", "Si 0.00 2.08 0.00", "Si 0.98 -0.69 1.70", "Si 0.98 -0.69 -1.70", "Si -2.19 -3.07 0.00", "Si -1.08 3.08 1.87", "Si -1.08 3.08 -1.87", "Si -3.27 -0.01 1.87", "Si -3.27 -0.01 -1.87", "Si 2.16 3.08 0.00", "Si 1.09 -3.07 1.90", "Si 3.26 -0.01 1.90", "Si 1.09 -3.07 -1.90", "Si 3.26 -0.01 -1.90", "Si 0.01 -0.01 3.78", "Si 0.01 -0.01 -3.78"]}}, "run_times": ["r²SCAN relaxation of the host alone in the dipole's cell, with a search for lower electronic states, in our DFT code (576 atoms): 339 s on 32 vCPUs (AMD EPYC).", "a search of a defect's sites and shapes, with the learned potential PET-MAD, 2 runs (576 atoms): 214 to 605 s each on 16 vCPUs (AMD EPYC).", "r²SCAN relaxation of the defect in the dipole's cell, with a search for lower electronic states, in our DFT code, 11 runs (576 atoms): 362 to 1,149 s each on 32 vCPUs (AMD EPYC, Intel Xeon).", "relaxations with a learned potential, and not DFT, 6 runs (576 atoms): 5 to 9 s each on one shared H100.", "HSE06 single point of the defect in the dipole's cell, with a search for lower electronic states, in our DFT code (576 atoms): 50 s on one H100.", "HSE06 single point of the host alone in the dipole's cell, with a search for lower electronic states, in our DFT code (576 atoms): 44 s on one H200.", "r²SCAN relaxation of carriers that the clean core traps, in the dipole's cell, with a search for lower electronic states, in our DFT code, 2 runs (576 atoms): 328 to 339 s each on 32 vCPUs (AMD EPYC).", "dielectric-dependent r²SCAN hybrid single point of the defect in the dipole's cell, with a search for lower electronic states, in our DFT code (576 atoms): 64 s on one H100.", "dielectric-dependent r²SCAN hybrid single point of the host alone in the dipole's cell, with a search for lower electronic states, in our DFT code (576 atoms): 54 s on one H200.", "r²SCAN relaxation of the host alone in the perfect supercell, with a search for lower electronic states, in our DFT code (576 atoms): 321 s on 32 vCPUs (AMD EPYC).", "r²SCAN relaxation of the defect in the perfect supercell, with a search for lower electronic states, in our DFT code, 3 runs (576 atoms): 310 to 708 s each on 32 vCPUs (AMD EPYC).", "HSE06 single point of the defect in the perfect supercell, with a search for lower electronic states, in our DFT code (576 atoms): 45 s on one H200.", "HSE06 single point of the host alone in the perfect supercell, with a search for lower electronic states, in our DFT code (576 atoms): 47 s on one H100.", "dielectric-dependent r²SCAN hybrid single point of the defect in the perfect supercell, with a search for lower electronic states, in our DFT code (576 atoms): 60 s on one H200.", "dielectric-dependent r²SCAN hybrid single point of the host alone in the perfect supercell, with a search for lower electronic states, in our DFT code (576 atoms): 56 s on one H200."]}